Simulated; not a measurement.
{"formula": "NaTlPuBr6", "space_group": "P-31c", "property": "refractive index and optical absorption", "method": {"name": "r²SCAN+rVV10 by independent particles, moved to HSE06's gap, without excitons, local fields, phonons or spin–orbit coupling", "program": "dft", "known_error": "We have no test on magnets, and in our tests on 54 other crystals with direct gaps over 1.2 eV, it missed the refractive index measured below the gap by 3% on average."}, "notes": ["Spin–orbit coupling, which is left out, splits a partly filled f shell, and may change the gap and this spectrum markedly.", "The onsets share the error of HSE06's gap. We have no test on such magnets, and in our tests on four magnetic dioxides of actinides HSE06 missed the measured gap by 0.3 eV on average.", "The remaining notes are on the crystal's structure and ground state.", "A partly filled 5f shell has several states in r²SCAN, and a calculation can end in one that is up to 0.1 eV per atom above the lowest, with another gap and another ranking of the magnetic orders.", "r²SCAN puts the filled 5f levels of plutonium too high and the empty ones too low, so the real gap may be much wider than r²SCAN's, as it was by 1.5 to 2 eV in our tests of three dioxides.", "r²SCAN+rVV10 can choose the wrong magnetic order, or give one to a crystal that really has none."], "caution": "Some of these results are doubtful; see the notes after them.", "structure": {"cell": {"a": 7.315, "c": 13.768}, "sites": [["Na", "2c", "1/3", "2/3", 0.25], ["Tl", "2b", 0, 0, 0], ["Pu", "2d", "2/3", "1/3", 0.25], ["Br", "12i", 0.0179, 0.3773, 0.6304]], "relaxed_in": "r²SCAN+rVV10", "starting_structure": "a calculated one from the Alexandria database"}, "values": {"refractive_index_at_long_wavelengths": 1.99, "electronic_permittivity": 3.95, "refractive_index_at_589_nm": 1.94, "refractive_index_at_589_nm_by_polarisation": {"across c": 1.91, "along c": 2.0}, "birefringence_at_long_wavelengths": 0.048, "birefringence_at_589_nm": 0.086, "abbe_number": null, "onset_of_direct_absorption_at_1_per_μm_eV": 1.48, "onset_above_band_gap_eV": 0.19, "onset_of_direct_absorption_at_10_per_μm_eV": 2.82, "direct_absorption_at_589_nm_per_μm": 5.0, "efficiency_of_an_ideal_solar_cell_0.5_μm_thick_by_direct_absorption_percent": 26.0}, "ground_state": {"method": "r²SCAN+rVV10", "program": "dft", "energy_above_hull_meV_per_atom": 28, "magnetic_order": "ferromagnetic", "kind_of_order_is_decided_in_this_method": false}, "notes_on_the_results": {"notes": ["Every transition is moved up by 0.85 eV, which makes the least direct gap 1.35 eV, as in HSE06. The band gap in HSE06 is 1.29 eV, and without phonons nothing is absorbed between the two.", "The transition across r²SCAN+rVV10's least direct gap, at Γ, is forbidden or nearly so: its Kane energy 2|p|²/m is under 0.01 eV. No transition at that point up to 3.0 eV higher has a mean Kane energy of 1 eV.", "Some polarisation reaches 1 per μm at 1.43 eV, and at 1.68 eV all of them do, a spread of 0.24 eV. By axis, it is first reached at 1.43 eV across c and 1.68 eV along c.", "Up to 8 eV, the mean ε₂, smoothed by 0.1 eV, has 5 peaks, of which the lowest in energy and the most prominent are 0.99 at 2.0 eV, 1.0 at 2.8 eV, 3.8 at 6.0 eV and 4.4 at 6.9 eV.", "Light of 589 nm lies above the direct gap, so the index there is the real part of a complex one, which we haven't tested and which can change fast with the wavelength. The mean index doesn't rise from 656 nm to 486, where it is 2.17 and 2.08, so it has no Abbe number.", "Sunlight (AM1.5G) offers 36.1 mA/cm² above the band gap of 1.29 eV, of which a film 500 nm thick on a mirror, with no reflection at its front, absorbs 28.6 by direct transitions. With only the radiative loss of a perfect absorber with that gap, a film's efficiency would be 26.0%. That is as uncertain as the absorption near the edge.", "The shift exceeds the gap that it corrects, so the strength of the absorption near the edge is uncertain. Where that absorption is strong, the index is uncertain too, even at long wavelengths. In a magnet one shift for all transitions is crude, and those within an ion's own shell, which colour many such crystals, are missing. With Tl and Pu, spin–orbit coupling could lower the edge by anything from almost nothing to about 1.2 eV, and no value from this spectrum is corrected for that. If p, d or f levels of Tl and Pu form a band edge, spin–orbit coupling mixes them, which can brighten a weak or forbidden transition, though not one that parity forbids, and can shrink the spread between polarisations. r²SCAN+rVV10 misplaces the f levels of Pu, so the transitions from or to them are unreliable.", "The remaining notes are on the crystal's structure and ground state.", "The ground state's moments on plutonium are the spins alone, without the orbital moments that spin–orbit coupling brings. The real moments on plutonium, and their order, may be quite different, or they may vanish.", "The magnetic order is undecided, since the lowest states are too close to rank with confidence. The spins lie 7.3 Å or more apart and hardly couple, so they would be paramagnetic at all but the lowest temperatures.", "The gap depends on the order: in r²SCAN+rVV10 and on the same k-points, another state, with opposed spins and no net moment, has a gap that is 0.05 eV wider."]}, "run_times": {"this_property": ["HSE06 single point with band energies (18 atoms, 12 k-points, bands at 2 k-points, spin-polarised): 9.4 min on 16 vCPUs (Intel Xeon).", "HSE06 single point with band energies (18 atoms, 12 k-points, bands at 2 k-points, spin-polarised): 16 min on 32 vCPUs (Intel Xeon).", "PBEsol+U single point, 2 runs (18 atoms, 2×2×2 k-mesh, spin-polarised): 65 s to 4.9 min each on 4 vCPUs (Intel Xeon).", "PBEsol+U search for the lowest filling of the orbitals (18 atoms, 2×2×2 k-mesh, spin-polarised, light settings): 21 min on 4 vCPUs (Intel Xeon).", "r²SCAN+rVV10 single point with independent-particle optics, 2 runs (18 atoms, 100 k-points, spin-polarised): 39 s (1 k-point for the optics, 49 empty bands) and 17 min (133 empty bands, k·p interpolation between the k-points) on 16 vCPUs.", "Together these used 18 vCPU-hours."]}}